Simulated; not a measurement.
{"formula": "Ba4SeS3", "space_group": "Cmmm", "property": "point defect", "of": {"defect": "La on Ba's site", "site": ["Ba", "4g", 0.2446, 0, 0]}, "method": {"name": "HSE06 supercell at one k-point, with the atoms held where r²SCAN+rVV10 left them after a search in PBEsol, and corrected for its size", "program": "VASP 6.6.1, with our DFT code for the band gap and the permittivities, and pydefect 0.10.1 for the correction"}, "notes": ["Charges from +1 to −1 were calculated, in a supercell of 48 atoms whose images lie 12.1 Å apart. There, at one mean-value k-point, away from Γ, VASP relaxed eleven defect structures with PBEsol, and then, with r²SCAN+rVV10, the best at each charge that the defect held. A relaxation stops, often at its first step in the second functional, once it is predicted to gain under 4 meV more in the first or 8 meV in the second, and that gain is counted. One that runs out of steps may have up to 50 meV left. The size correction (after Kumagai and Oba) uses a static permittivity of 12.7. Of two sites it is on the one that is lowest at a charge of +1, by 0.00 eV in PBEsol. Its other charges were started only there, and on another site its levels may differ.", "Only the nearest neighbours are listed, so longer bonds may be left out.", "The remaining notes are on the crystal's structure and ground state.", "The gap in r²SCAN+rVV10 is typically 20 to 30% too narrow, by our tests."], "caution": "Some of these results are doubtful; see the notes after them.", "structure": {"cell": {"a": 9.118, "b": 12.894, "c": 4.558}, "sites": [["Ba", "4g", 0.2446, 0, 0], ["Ba", "4j", 0, 0.2473, 0.5], ["Se", "2c", 0.5, 0, 0.5], ["S", "2d", 0, 0, 0.5], ["S", "4e", 0.25, 0.25, 0]], "relaxed_in": "r²SCAN+rVV10", "starting_structure": "a calculated one from the Alexandria database"}, "values": {"host_band_gap_eV": 2.99, "stable_charges": [1, 0], "further_charges_may_be_stable": true, "transition_levels": [{"charges": "+1/0", "above_valence_band_eV": 2.96, "below_conduction_band_eV": 0.04, "kind": "shallow donor"}]}, "ground_state": {"method": "r²SCAN+rVV10", "program": "our DFT code", "energy_above_hull_meV_per_atom": 5, "magnetic_order": "none"}, "notes_on_the_results": {"notes": ["VASP then ran HSE06 on two of the defect's structures and on the perfect cell, with the atoms held. Those are the states that were stable in r²SCAN or might become so, with any other spin that lay lowest in PBEsol but that neither of the two could hold, and the hybrid hasn't tested any other charge. The valence-band top is the perfect cell's highest level, moved by r²SCAN's step from its k-point to the true top, and the gap of 3.0 eV is HSE06's by our DFT code.", "As the Fermi level rises through the gap, the defect's charge goes from +1 to 0. (+1/0) is shallow: no deeper state of its electron was found, and a hydrogen-like model with a calculated band mass of 0.41 free-electron masses binds it by roughly 0.035 eV. No negative state was found to be stable in the gap.", "Counting from the valence-band top, the study from r²SCAN+rVV10's energies, in the same gap, has (+1/0) shallow, about 0.035 eV from the conduction-band bottom by a hydrogen-like model.", "At a charge of +1, it has 4 S at 2.94 to 3.00 Å and 2 Se at 3.08 Å, where Ba had 4 S at 3.19 to 3.22 Å and 2 Se at 3.26 Å.", "In HSE06 some of the charge is in a band at a charge of 0, so that state is left out.", "Where La has a partly filled d or f shell, its levels are less sure, since its structures and spins come from semilocal functionals, and a hybrid too can misplace such a shell. At a charge of −1 the extra electrons spread widely from each of the search's usual starting structures that settled in PBEsol, whose conduction band lies too low. So four distorted starting structures were relaxed again at a k-point where that band lies 0.58 eV higher. None gave a settled structure with those electrons localised in the gap. A DX centre isn't ruled out.", "These further numbers aren't settled. A state at a charge of 0 isn't counted, since some of the charge is in a band. If it is counted, then by HSE06's own states, at +1 and 0, (+1/0) lies 0.06 eV below the conduction-band bottom. The energy of so spread an electron depends on the cell. At its one k-point, the perfect crystal's lowest empty level lies 0.15 eV above the conduction-band bottom, and the electron gains up to 0.08 eV by exchange with itself.", "A shallow level's depth isn't the hybrid's own, since the model takes its mass and permittivity from the study in r²SCAN. HSE06 often makes so wide a gap too narrow, by a few tenths of an eV or, in the widest, by over 2 eV, so levels may lie further from one edge or both than is given, and one just inside the true gap may be missed."], "on_the_method": {"known_error": "Twenty donors' levels were 0.13 eV from measured ones on average, but the eight deeper than 0.1 eV were 0.3 off and the worst 1.2."}}, "run_times": {"this_property": ["Our DFT code, r²SCAN single point, 2 runs (8 atoms): 7 s (32 k-points) and 11 s (128 k-points) on 4 vCPUs (AMD EPYC).", "Our DFT code, r²SCAN single point with band energies, 2 runs (8 atoms, 32 k-points): 9 s (bands at 15 k-points) and 15 s (bands at 63 k-points) on 4 vCPUs (AMD EPYC).", "Our DFT code, HSE06 single point with band energies (8 atoms, 45 k-points, bands at 3 k-points): 53 s on 16 vCPUs (Intel Xeon).", "Our DFT code, r²SCAN single point with band energies (8 atoms, 105 k-points, bands at 4 k-points): 14 s on 4 vCPUs (Intel Xeon).", "Our DFT code, r²SCAN DFPT Γ-point phonons, permittivity and Born charges with their ground state (8 atoms, 54 k-points, further k-points of its own for the field's response): 37 s on 16 vCPUs (Intel Xeon).", "pydefect, finite-size charge corrections, 11 runs: 2 to 4 s each on 4 vCPUs, summing to 24 s.", "Its runs, timed or not, include those on the perfect crystal, and the semilocal search for the defect's structures."]}}